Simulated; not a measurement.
{"formula": "Pt2Sc2O7", "space_group": "Fd-3m", "property": "Bader charges", "method": {"name": "r²SCAN, with Bader's analysis of the density", "program": "our DFT code", "known_error": "In our tests on over 100 crystals, our DFT code's and VASP's mean charges of an element differed by 0.01 e in the median, and by about 0.3 e at most, in perchlorates, where our DFT code's match a calculation with all the electrons."}, "notes": ["Sites are numbered by element in the order of the structure's list, and are given only where an element's atoms differ by 0.05 e or more.", "A Bader charge is not an oxidation state: in a salt it's usually smaller, and in an alloy it also counts how the atoms share the space.", "Our own script averages the atoms' charges, and gives any maximum of the density on a bond between two like atoms of a non-metal or metalloid to those atoms.", "The values leave out spin–orbit coupling.", "The remaining notes are on the crystal's structure and ground state.", "In our tests on compounds of Rh, Ir, Pd, Pt or Au with oxygen or a halogen, the gap in r²SCAN was typically 30 to 50% narrower than HSE06's, which may itself be too wide."], "structure": {"origin_choice": 2, "cell": {"a": 9.86}, "sites": [["Pt", "16c", 0, 0, 0], ["Sc", "16d", 0.5, 0.5, 0.5], ["O", "8b", 0.375, 0.375, 0.375], ["O", "48f", 0.3486, 0.125, 0.125]], "relaxed_in": "r²SCAN", "starting_structure": "a calculated one from the Materials Project"}, "values": {"mean_charges_e": {"Pt": 1.64, "Sc": 2.15, "O": -1.08}, "charges_of_unlike_sites_e": {"O1": -1.37, "O2": -1.04}, "mean_basin_volumes_Å3": {"Pt": 12.8, "Sc": 8.5, "O": 11.0}}, "ground_state": {"method": "r²SCAN", "program": "our DFT code", "energy_above_hull_meV_per_atom": 0, "magnetic_order": "none"}, "run_times": {"this_property": ["Our DFT code, r²SCAN single point with Bader charges (22 atoms, 6×6×6 k-mesh): 19 s on 4 vCPUs (AMD EPYC)."]}}